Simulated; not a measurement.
{"series": "Responses to fields and strains: GaN with 24 X on cation sites, in a cell of 48 formula units, stress-free", "what_changes": "the element X", "about": "These values are gathered from the members' own records, and the series may have further members that aren't given here. A pair of members is compared in the methods that have both. The methods disagree on it if two put it in opposite orders, each by more than any stated margin, and it's otherwise too close to tell if one is within that margin. Signs are counted likewise. A percentage is null where the mean size is within the margin. Agreement between methods doesn't show that they're right.", "quantities": [{"quantity": "the wurtzite phase's static permittivity along c", "methods_and_checks": ["DFT, for one domain at 0 K, from structures that the learned potential PET-MAD proposed. Each functional has its own relaxations. Against measurements, the static permittivity of stress-free cells in r²SCAN+rVV10 had errors of +0 to +1% (2 values) in GaN."], "members": [{"member": "Sc", "r²SCAN+rVV10": 15.6, "r²SCAN": 15.33, "PBEsol": 16.47, "LDA": 16.6, "HSE06": 14.69}, {"member": "Y", "r²SCAN+rVV10": 17.82, "r²SCAN": 17.89, "PBEsol": 18.66, "LDA": 18.2, "HSE06": 17.44}, {"member": "Gd", "r²SCAN+rVV10": 17.38, "r²SCAN": 17.63, "PBEsol": 18.19, "LDA": 17.72, "HSE06": 17.29}, {"member": "La", "note": "No value in r²SCAN+rVV10. It stayed polar, but distorted past our own limit of 0.40 Å rms."}, {"member": "Lu", "r²SCAN+rVV10": 14.44, "r²SCAN": 14.39, "PBEsol": 15.15, "LDA": 14.82, "HSE06": 14.17}, {"member": "In", "note": "Its own record lists a doubt. In PBEsol the wurtzite phase's gap is under 0.6 eV, where a functional's error in the gap can weigh heavily on the responses.", "r²SCAN+rVV10": 12.58, "r²SCAN": 12.7, "PBEsol": 13.86, "LDA": 13.03, "HSE06": 11.8}, {"member": "Er", "r²SCAN+rVV10": 15.61, "r²SCAN": 15.64, "PBEsol": 16.37, "LDA": 15.97, "HSE06": 15.29}], "agreement": {"margin": 0.05, "all methods": {"on_each_member's_sign": {"agree": 6, "disagree": 0}, "on_each_pair's_order": {"agree": 14, "disagree": 1}}, "r²SCAN against r²SCAN+rVV10": {"on_each_member's_sign": {"agree": 6, "disagree": 0}, "on_each_pair's_order": {"agree": 14, "disagree": 0, "too_close_to_tell": 1}, "mean_difference": 0.025, "mean_absolute_difference_as_percent_of_the_mean_size": 0.8, "mean_absolute_difference_in_changes_between_members_as_percent_of_their_mean_size": 9.0}, "PBEsol against r²SCAN+rVV10": {"on_each_member's_sign": {"agree": 6, "disagree": 0}, "on_each_pair's_order": {"agree": 14, "disagree": 0, "too_close_to_tell": 1}, "mean_difference": 0.878, "mean_absolute_difference_as_percent_of_the_mean_size": 5.6, "mean_absolute_difference_in_changes_between_members_as_percent_of_their_mean_size": 9.2}, "LDA against r²SCAN+rVV10": {"on_each_member's_sign": {"agree": 6, "disagree": 0}, "on_each_pair's_order": {"agree": 14, "disagree": 0, "too_close_to_tell": 1}, "mean_difference": 0.485, "mean_absolute_difference_as_percent_of_the_mean_size": 3.1, "mean_absolute_difference_in_changes_between_members_as_percent_of_their_mean_size": 10.2}, "HSE06 against r²SCAN+rVV10": {"on_each_member's_sign": {"agree": 6, "disagree": 0}, "on_each_pair's_order": {"agree": 14, "disagree": 0, "too_close_to_tell": 1}, "mean_difference": -0.458, "mean_absolute_difference_as_percent_of_the_mean_size": 2.9, "mean_absolute_difference_in_changes_between_members_as_percent_of_their_mean_size": 16.2}}}, {"quantity": "the wurtzite phase's e33, in C/m²", "methods_and_checks": ["DFT, for one domain at 0 K, from structures that the learned potential PET-MAD proposed. Each functional has its own relaxations. This quantity wasn't checked against measurements in GaN."], "members": [{"member": "Sc", "r²SCAN+rVV10": 2.75, "r²SCAN": 2.53, "PBEsol": 2.75, "LDA": 3.07, "HSE06": 2.5}, {"member": "Y", "r²SCAN+rVV10": 2.56, "r²SCAN": 2.48, "PBEsol": 2.6, "LDA": 2.69, "HSE06": 2.53}, {"member": "Gd", "r²SCAN+rVV10": 2.2, "r²SCAN": 2.14, "PBEsol": 2.23, "LDA": 2.31, "HSE06": 2.2}, {"member": "La", "note": "No value in r²SCAN+rVV10. It stayed polar, but distorted past our own limit of 0.40 Å rms."}, {"member": "Lu", "r²SCAN+rVV10": 2.41, "r²SCAN": 2.29, "PBEsol": 2.39, "LDA": 2.49, "HSE06": 2.33}, {"member": "In", "note": "Its own record lists a doubt. In PBEsol the wurtzite phase's gap is under 0.6 eV, where a functional's error in the gap can weigh heavily on the responses.", "r²SCAN+rVV10": 1.08, "r²SCAN": 1.01, "PBEsol": 1.01, "LDA": 1.07, "HSE06": 1.01}, {"member": "Er", "r²SCAN+rVV10": 2.43, "r²SCAN": 2.34, "PBEsol": 2.42, "LDA": 2.5, "HSE06": 2.36}], "agreement": {"margin": 0.015, "all methods": {"on_each_member's_sign": {"agree": 6, "disagree": 0}, "on_each_pair's_order": {"agree": 13, "disagree": 1, "too_close_to_tell": 1}}, "r²SCAN against r²SCAN+rVV10": {"on_each_member's_sign": {"agree": 6, "disagree": 0}, "on_each_pair's_order": {"agree": 15, "disagree": 0}, "mean_difference": -0.107, "mean_absolute_difference_as_percent_of_the_mean_size": 4.8, "mean_absolute_difference_in_changes_between_members_as_percent_of_their_mean_size": 10.2}, "PBEsol against r²SCAN+rVV10": {"on_each_member's_sign": {"agree": 6, "disagree": 0}, "on_each_pair's_order": {"agree": 15, "disagree": 0}, "mean_difference": -0.005, "mean_absolute_difference_as_percent_of_the_mean_size": 1.3, "mean_absolute_difference_in_changes_between_members_as_percent_of_their_mean_size": 7.5}, "LDA against r²SCAN+rVV10": {"on_each_member's_sign": {"agree": 6, "disagree": 0}, "on_each_pair's_order": {"agree": 14, "disagree": 0, "too_close_to_tell": 1}, "mean_difference": 0.117, "mean_absolute_difference_as_percent_of_the_mean_size": 5.4, "mean_absolute_difference_in_changes_between_members_as_percent_of_their_mean_size": 19.7}, "HSE06 against r²SCAN+rVV10": {"on_each_member's_sign": {"agree": 6, "disagree": 0}, "on_each_pair's_order": {"agree": 14, "disagree": 1}, "mean_difference": -0.0833, "mean_absolute_difference_as_percent_of_the_mean_size": 3.7, "mean_absolute_difference_in_changes_between_members_as_percent_of_their_mean_size": 14.8}}}, {"quantity": "the wurtzite phase's d33 with its plane clamped, in pm/V", "methods_and_checks": ["DFT, for one domain at 0 K, from structures that the learned potential PET-MAD proposed. Each functional has its own relaxations. This quantity wasn't checked against measurements in GaN."], "members": [{"member": "Sc", "r²SCAN+rVV10": 18.4, "r²SCAN": 16.1, "PBEsol": 19.64, "LDA": 22.26, "HSE06": 15.57}, {"member": "Y", "r²SCAN+rVV10": 15.62, "r²SCAN": 15.33, "PBEsol": 16.92, "LDA": 16.43, "HSE06": 15.67}, {"member": "Gd", "note": "Its own record lists a doubt. The wurtzite phase's softest strain has a modulus of 19 GPa in r²SCAN+rVV10, 14 GPa in r²SCAN, 31 GPa in PBEsol, 31 GPa in LDA and 33 GPa in HSE06, so the constants d that involve it are uncertain.", "r²SCAN+rVV10": 12.87, "r²SCAN": 12.66, "PBEsol": 13.75, "LDA": 13.4, "HSE06": 13.07}, {"member": "La", "note": "No value in r²SCAN+rVV10. It stayed polar, but distorted past our own limit of 0.40 Å rms."}, {"member": "Lu", "r²SCAN+rVV10": 14.47, "r²SCAN": 13.76, "PBEsol": 15.28, "LDA": 15.09, "HSE06": 14.11}, {"member": "In", "note": "Its own record lists a doubt. In PBEsol the wurtzite phase's gap is under 0.6 eV, where a functional's error in the gap can weigh heavily on the responses.", "r²SCAN+rVV10": 3.66, "r²SCAN": 3.45, "PBEsol": 3.55, "LDA": 3.52, "HSE06": 3.34}, {"member": "Er", "note": "Its own record lists a doubt. The wurtzite phase's softest strain has a modulus of 40 GPa in r²SCAN+rVV10, 42 GPa in r²SCAN, 31 GPa in PBEsol, 21 GPa in LDA and 44 GPa in HSE06, so the constants d that involve it are uncertain.", "r²SCAN+rVV10": 14.48, "r²SCAN": 14.05, "PBEsol": 15.38, "LDA": 14.98, "HSE06": 14.34}], "agreement": {"margin": 0.05, "all methods": {"on_each_member's_sign": {"agree": 6, "disagree": 0}, "on_each_pair's_order": {"agree": 13, "disagree": 2}}, "r²SCAN against r²SCAN+rVV10": {"on_each_member's_sign": {"agree": 6, "disagree": 0}, "on_each_pair's_order": {"agree": 14, "disagree": 0, "too_close_to_tell": 1}, "mean_difference": -0.692, "mean_absolute_difference_as_percent_of_the_mean_size": 5.2, "mean_absolute_difference_in_changes_between_members_as_percent_of_their_mean_size": 14.8}, "PBEsol against r²SCAN+rVV10": {"on_each_member's_sign": {"agree": 6, "disagree": 0}, "on_each_pair's_order": {"agree": 14, "disagree": 0, "too_close_to_tell": 1}, "mean_difference": 0.837, "mean_absolute_difference_as_percent_of_the_mean_size": 6.6, "mean_absolute_difference_in_changes_between_members_as_percent_of_their_mean_size": 10.2}, "LDA against r²SCAN+rVV10": {"on_each_member's_sign": {"agree": 6, "disagree": 0}, "on_each_pair's_order": {"agree": 14, "disagree": 0, "too_close_to_tell": 1}, "mean_difference": 1.03, "mean_absolute_difference_as_percent_of_the_mean_size": 8.1, "mean_absolute_difference_in_changes_between_members_as_percent_of_their_mean_size": 25.6}, "HSE06 against r²SCAN+rVV10": {"on_each_member's_sign": {"agree": 6, "disagree": 0}, "on_each_pair's_order": {"agree": 13, "disagree": 1, "too_close_to_tell": 1}, "mean_difference": -0.567, "mean_absolute_difference_as_percent_of_the_mean_size": 4.9, "mean_absolute_difference_in_changes_between_members_as_percent_of_their_mean_size": 20.2}}}, {"quantity": "the wurtzite phase's thickness coupling kt², in %", "methods_and_checks": ["DFT, for one domain at 0 K, from structures that the learned potential PET-MAD proposed. Each functional has its own relaxations. This quantity wasn't checked against measurements in GaN."], "members": [{"member": "Sc", "r²SCAN+rVV10": 26.8, "r²SCAN": 23.1, "PBEsol": 27.0, "LDA": 31.8, "HSE06": 23.0}, {"member": "Y", "r²SCAN+rVV10": 20.2, "r²SCAN": 19.4, "PBEsol": 21.0, "LDA": 21.5, "HSE06": 20.4}, {"member": "Gd", "r²SCAN+rVV10": 15.5, "r²SCAN": 14.8, "PBEsol": 16.0, "LDA": 16.5, "HSE06": 15.8}, {"member": "La", "note": "No value in r²SCAN+rVV10. It stayed polar, but distorted past our own limit of 0.40 Å rms."}, {"member": "Lu", "r²SCAN+rVV10": 21.4, "r²SCAN": 19.9, "PBEsol": 21.4, "LDA": 22.2, "HSE06": 20.8}, {"member": "In", "note": "Its own record lists a doubt. In PBEsol the wurtzite phase's gap is under 0.6 eV, where a functional's error in the gap can weigh heavily on the responses.", "r²SCAN+rVV10": 3.4, "r²SCAN": 3.0, "PBEsol": 2.8, "LDA": 3.2, "HSE06": 3.1}, {"member": "Er", "r²SCAN+rVV10": 20.3, "r²SCAN": 19.2, "PBEsol": 20.4, "LDA": 20.9, "HSE06": 20.0}], "agreement": {"margin": 0.15, "all methods": {"on_each_member's_sign": {"agree": 6, "disagree": 0}, "on_each_pair's_order": {"agree": 14, "disagree": 0, "too_close_to_tell": 1}}, "r²SCAN against r²SCAN+rVV10": {"on_each_member's_sign": {"agree": 6, "disagree": 0}, "on_each_pair's_order": {"agree": 14, "disagree": 0, "too_close_to_tell": 1}, "mean_difference": -1.37, "mean_absolute_difference_as_percent_of_the_mean_size": 7.6, "mean_absolute_difference_in_changes_between_members_as_percent_of_their_mean_size": 14.2}, "PBEsol against r²SCAN+rVV10": {"on_each_member's_sign": {"agree": 6, "disagree": 0}, "on_each_pair's_order": {"agree": 14, "disagree": 0, "too_close_to_tell": 1}, "mean_difference": 0.167, "mean_absolute_difference_as_percent_of_the_mean_size": 2.0, "mean_absolute_difference_in_changes_between_members_as_percent_of_their_mean_size": 6.4}, "LDA against r²SCAN+rVV10": {"on_each_member's_sign": {"agree": 6, "disagree": 0}, "on_each_pair's_order": {"agree": 14, "disagree": 0, "too_close_to_tell": 1}, "mean_difference": 1.42, "mean_absolute_difference_as_percent_of_the_mean_size": 8.3, "mean_absolute_difference_in_changes_between_members_as_percent_of_their_mean_size": 21.0}, "HSE06 against r²SCAN+rVV10": {"on_each_member's_sign": {"agree": 6, "disagree": 0}, "on_each_pair's_order": {"agree": 14, "disagree": 0, "too_close_to_tell": 1}, "mean_difference": -0.75, "mean_absolute_difference_as_percent_of_the_mean_size": 5.1, "mean_absolute_difference_in_changes_between_members_as_percent_of_their_mean_size": 17.0}}}, {"quantity": "the wurtzite phase's C33, in GPa", "methods_and_checks": ["DFT, for one domain at 0 K, from structures that the learned potential PET-MAD proposed. Each functional has its own relaxations. Against measurements, the stiffness of stress-free cells in r²SCAN+rVV10 had errors of −2 to +5% (5 values) in GaN."], "members": [{"member": "Sc", "r²SCAN+rVV10": 150.0, "r²SCAN": 157.0, "PBEsol": 140.0, "LDA": 138.0, "HSE06": 161.0}, {"member": "Y", "r²SCAN+rVV10": 164.0, "r²SCAN": 162.0, "PBEsol": 154.0, "LDA": 164.0, "HSE06": 161.0}, {"member": "Gd", "r²SCAN+rVV10": 171.0, "r²SCAN": 169.0, "PBEsol": 162.0, "LDA": 172.0, "HSE06": 169.0}, {"member": "La", "note": "No value in r²SCAN+rVV10. It stayed polar, but distorted past our own limit of 0.40 Å rms."}, {"member": "Lu", "r²SCAN+rVV10": 167.0, "r²SCAN": 167.0, "PBEsol": 156.0, "LDA": 165.0, "HSE06": 165.0}, {"member": "In", "note": "Its own record lists a doubt. In PBEsol the wurtzite phase's gap is under 0.6 eV, where a functional's error in the gap can weigh heavily on the responses.", "r²SCAN+rVV10": 296.0, "r²SCAN": 293.0, "PBEsol": 284.0, "LDA": 304.0, "HSE06": 301.0}, {"member": "Er", "r²SCAN+rVV10": 168.0, "r²SCAN": 166.0, "PBEsol": 157.0, "LDA": 167.0, "HSE06": 165.0}], "agreement": {"margin": 1.5, "all methods": {"on_each_member's_sign": {"agree": 6, "disagree": 0}, "on_each_pair's_order": {"agree": 12, "disagree": 0, "too_close_to_tell": 3}}, "r²SCAN against r²SCAN+rVV10": {"on_each_member's_sign": {"agree": 6, "disagree": 0}, "on_each_pair's_order": {"agree": 14, "disagree": 0, "too_close_to_tell": 1}, "mean_difference": -0.333, "mean_absolute_difference_as_percent_of_the_mean_size": 1.4, "mean_absolute_difference_in_changes_between_members_as_percent_of_their_mean_size": 7.4}, "PBEsol against r²SCAN+rVV10": {"on_each_member's_sign": {"agree": 6, "disagree": 0}, "on_each_pair's_order": {"agree": 14, "disagree": 0, "too_close_to_tell": 1}, "mean_difference": -10.5, "mean_absolute_difference_as_percent_of_the_mean_size": 5.6, "mean_absolute_difference_in_changes_between_members_as_percent_of_their_mean_size": 2.5}, "LDA against r²SCAN+rVV10": {"on_each_member's_sign": {"agree": 6, "disagree": 0}, "on_each_pair's_order": {"agree": 13, "disagree": 0, "too_close_to_tell": 2}, "mean_difference": -1.0, "mean_absolute_difference_as_percent_of_the_mean_size": 2.2, "mean_absolute_difference_in_changes_between_members_as_percent_of_their_mean_size": 14.6}, "HSE06 against r²SCAN+rVV10": {"on_each_member's_sign": {"agree": 6, "disagree": 0}, "on_each_pair's_order": {"agree": 13, "disagree": 0, "too_close_to_tell": 2}, "mean_difference": 1.0, "mean_absolute_difference_as_percent_of_the_mean_size": 2.3, "mean_absolute_difference_in_changes_between_members_as_percent_of_their_mean_size": 12.5}}}]}